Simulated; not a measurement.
{"formula": "LiIn2PaTe4", "space_group": "P2/m", "property": "optical response and colour of a metal", "method": {"name": "r²SCAN+rVV10", "program": "dft", "known_error": "In our tests on 21 metals, its reflectance near 633 nm missed the measured one by 4 percentage points in the median, but by 19 to 28 in copper, TiN and AuAl₂, and in an earlier test by 38 in VN."}, "notes": ["The spectrum is that of independent particles, without local fields or spin–orbit coupling. The free electrons' damping isn't calculated, but taken as 0.1 eV. The transitions between bands are smeared by 0.1 eV, and their lifetimes, which would smooth peaks and dips, are left out.", "A reflectance is a flat surface's at normal incidence, and the colour is that of its mirror reflection in daylight. They and ε are means over polarisations. The film is free-standing and has that mean ε, and the sunlight is AM1.5G. The sphere is far smaller than the wavelength, and a value for a range is a mean over photon energy.", "Correlation, which makes the electrons of a narrow f band heavier, is left out, so the real plasma energies are probably lower. r²SCAN+rVV10 misplaces the f levels of Pa, so the transitions from or to them are unreliable.", "The remaining notes are on the crystal's structure and ground state.", "Few compounds of Pa have been made, so a missing competing phase is likelier than usual.", "DFT can miss strong correlation in the 5f bands of protactinium, so the real states at the Fermi level may be quite different."], "caution": "The crystal's structure or ground state is in some doubt; see the notes after the results.", "structure": {"cell": {"a": 7.301, "b": 4.388, "c": 8.31, "beta": 107.1}, "sites": [["Li", "1a", 0, 0, 0], ["In", "1f", 0, 0.5, 0.5], ["In", "1g", 0.5, 0, 0.5], ["Pa", "1e", 0.5, 0.5, 0], ["Te", "2m", 0.2618, 0, 0.7792], ["Te", "2n", 0.2525, 0.5, 0.2211]], "relaxed_in": "r²SCAN+rVV10", "starting_structure": "a calculated one from the Alexandria database"}, "values": {"unscreened_plasma_energy_of_free_electrons_eV": null, "polarisation_of_plasmon_and_onset": "none, as they are those of the mean ε", "lowest_plasmon_eV": null, "interband_onset_eV": 0.56, "reflectance_percent": {"450 nm": 43, "550 nm": 41, "633 nm": 41, "650 nm": 40}, "permittivity_at_633_nm": {"ε1": 16, "ε2": 11}, "interband_ε2": {"0.5 eV": 0.61, "0.75 eV": 1.8, "1 eV": 2.6, "1.25 eV": 6.5, "1.5 eV": 7.4, "2 eV": 11, "3 eV": 12, "5 eV": 10}, "colour_CIELAB": {"L*": 71, "a*": -1, "b*": -1, "C*": 1}, "sunlight_absorbed_by_an_opaque_piece_percent": 60, "daylight_through_a_10_nm_film_percent": 30, "width_of_hyperbolic_range_eV": 0.0, "absorption_of_a_small_sphere_in_water_um2_per_um3": {"400 to 700 nm": 8.5, "700 to 1350 nm": 2.0}, "mean_interband_ε2_from_800_to_2500_nm": 4.0}, "ground_state": {"method": "r²SCAN+rVV10", "program": "dft", "energy_above_hull_meV_per_atom": 94, "magnetic_order": "none"}, "notes_on_the_results": {"notes": ["In this method it is a semimetal, whose few free carriers depend on how the Fermi level is smeared. Their plasma energy comes out about 0.2 eV (0.3 perpendicular to the ab plane, 0.2 along b and 0.1 along a), which is too rough to count as a value, and the plasmon gets none either.", "Up to 8 eV, the mean ε₂ of the transitions between bands has local peaks of 16 at 2.5 eV and 15 at 3.8 eV. It first reaches 1 at 0.56 eV.", "At 633 nm, by axis, ε is 14 + 6.8i at 36° from a, 14 + 8.3i along b and 19 + 17i at 19° from c. Depending on the polarisation, the reflectance runs from 37 to 48%, a contrast of 11 points.", "The absorption of a small sphere of it in water has no strong, clear peak between 0.5 and 5 eV, but rises to 52 μm² per μm³ by 5 eV. The sphere's plasmon needs ε₁ near −3.5 and a small ε₂.", "From 3.84 eV to 4.60 eV, ε₁ is negative for one polarisation and positive for another. But to count as hyperbolic it has to be larger in size than ε₂ in both, and no such range is 0.05 eV wide. Within that stretch it comes nearest at 4.38 eV, where ε is −3.6 + 15i along c and 3.6 + 15i perpendicular to the bc plane.", "The remaining notes are on the crystal's structure and ground state.", "The ground state's bands, in r²SCAN+rVV10, touch or overlap only slightly, and that functional can close a real gap.", "Spin–orbit coupling takes the ground state's density of states at the Fermi level from 0.15 to 0.56 per eV per atom. So large a change may come from a sharp peak, and is then unreliable."]}, "run_times": {"this_property": ["r²SCAN+rVV10 single point with independent-particle optics (8 atoms, 240 k-points, 120-point k-mesh for the optics, 134 bands, k·p interpolation between the k-points): 48 s on 16 vCPUs (Intel Xeon)."]}}